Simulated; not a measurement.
{"formula": "V6Cr5Co", "space_group": "Immm", "property": "relaxed structure and formation energy", "method": {"name": "r²SCAN", "program": "dft", "known_error": "On magnetic metals in our tests, it missed measured formation enthalpies by 0.08 eV per atom and volumes by 2% on average. Its competing phases and elements may have used any of our builds. Put on one zero, their energies agreed within 0.13 meV per atom in nine of ten, but about one magnetic run in fifty ended in another state."}, "notes": ["A learned potential took the relaxation's first steps, and DFT finished it. No distortion of lower symmetry was looked for, except any that an order of spins or orbitals brings, so the crystal may be unstable against one.", "The hull is built from a list of measured and predicted phases of these elements, in the same method. Most of those were relaxed by a learned potential and then loosely by DFT, which in a few left the potential's cell as it was.", "In our tests the cohesive energies of 22 transition metals missed by 0.4 eV per atom on average, and a compound carries its elements' errors in proportion.", "The states at the Fermi level are averaged over about 0.1 eV.", "A label such as V1 counts that element's sites, in the structure's order.", "The formation energy is relative to bcc V, antiferromagnetic bcc Cr and ferromagnetic fcc Co (lower in r²SCAN than its usual form).", "Our list of phases has no other structure of this formula, so none was compared.", "r²SCAN puts the magnetic metals Cr, Fe and Co too low in energy beside many of their compounds, so one that has been made can seem unstable, most of all where that element is among its competing phases. In our tests, the formation energies of CoSb, Co₂P, Zr₂Co, HfCo₂, FeGe, FeSi and Cr₃Si lay about 0.1 to 0.2 eV per atom above measured ones, but those of Pt's alloys with Cr or Fe (CrPt₃, FePt, FePt₃ and Fe₃Pt) lay about as far below.", "r²SCAN can give a metal moments that are too large, or that the real one lacks, and can choose the wrong order."], "structure": {"cell": {"a": 4.138, "b": 5.855, "c": 12.357}, "sites": [["V", "4g", 0, 0.2478, 0], ["V", "8l", 0, 0.251, 0.333], ["Cr", "2b", 0, 0.5, 0.5], ["Cr", "4i", 0, 0, 0.1665], ["Cr", "4j", 0.5, 0, 0.3352], ["Co", "2c", 0.5, 0.5, 0]], "relaxed_in": "r²SCAN", "before_relaxation": {"source": "a calculated one from the Alexandria database", "space_group": "Immm", "cell": {"a": 4.108, "b": 5.806, "c": 12.345}, "sites": [["V", "4g", 0, 0.2467, 0], ["V", "8l", 0, 0.2518, 0.3323], ["Cr", "2b", 0, 0.5, 0.5], ["Cr", "4i", 0, 0, 0.1668], ["Cr", "4j", 0.5, 0, 0.3353], ["Co", "2c", 0.5, 0.5, 0]]}}, "values": {"formation_energy_eV_per_atom": -0.023, "energy_above_hull_meV_per_atom": 30, "cohesive_energy_eV_per_atom": 4.21, "band_gap_eV": 0.0, "states_at_fermi_level_per_eV_per_atom": 0.61, "unenhanced_sommerfeld_coefficient_mJ_per_K2_per_mol_of_atoms": 1.45, "density_g_per_cm3": 6.93, "volume_Å3_per_atom": 12.48, "magnetic_order": "ferrimagnetic", "kind_of_order_is_decided_in_this_method": true, "net_moment_μB_per_formula_unit": 2.03, "dimensions_of_bonding": 3, "is_polar": false, "nearest_neighbours_Å": {"V–Cr": 2.52, "V–Co": 2.53}, "neighbours": {"V1": "6 Cr (4 at 2.52 and 2 at 2.53 Å), 2 Co at 2.54 Å and 6 V (1 at 2.90, 4 at 2.92 and 1 at 2.95 Å)", "V2": "7 Cr (4 at 2.53 and 3 at 2.54 Å), 1 Co at 2.53 Å and 6 V (2 at 2.91, 3 at 2.92 and 1 at 2.94 Å)", "Cr1": "8 V at 2.53 Å, 4 Cr at 2.92 Å and 2 Co at 2.93 Å", "Cr2": "8 V (2 at 2.52 and 6 at 2.53 Å) and 6 Cr (2 at 2.92, 2 at 2.93 and 2 at 2.94 Å)", "Cr3": "8 V (2 at 2.52 and 6 at 2.54 Å), 2 Co at 2.90 Å and 4 Cr (2 at 2.93 and 2 at 2.94 Å)", "Co": "8 V (4 at 2.53 and 4 at 2.54 Å) and 6 Cr (4 at 2.90 and 2 at 2.93 Å)"}, "lowest_mixture_of_other_formulas": [{"formula": "Cr", "share_of_atoms": 0.417}, {"formula": "V3Co", "space_group": "Pm-3n", "share_of_atoms": 0.333, "formation_energy_eV_per_atom": -0.16, "structure_is_from": "the Materials Project"}, {"formula": "V", "share_of_atoms": 0.25}], "energy_above_that_mixture_meV_per_atom": 30}, "notes_on_the_results": {"notes": ["The relaxed crystal is itself among the listed phases, one from Alexandria."]}, "run_times": {"relaxation_and_ground_state": ["The learned potential PET-OMat, first guess at the structure, which DFT may not use (12 atoms): 9 s on 4 vCPUs (AMD EPYC).", "r²SCAN single point, 2 runs (12 atoms, spin-polarised): 61 s (243 k-points, light settings) and 68 s (64 k-points) on 4 vCPUs.", "r²SCAN relaxation (12 atoms, 243 k-points, spin-polarised, 6 steps): 53 s on 4 vCPUs (Intel Xeon 6975P-C).", "r²SCAN relaxation, 4 runs (spin-polarised): from 25 s (12 atoms, 240 k-points, 7 steps) to 95 s (24 atoms, 140 k-points, 9 steps) on 16 vCPUs, summing to 3.6 min.", "r²SCAN single point, 53 runs: from 9 s (12 atoms, 320 k-points, light settings) to 2.6 min (24 atoms, 160 k-points, spin-polarised, light settings) on 4 vCPUs, summing to 61 min.", "r²SCAN single point, 18 runs (spin-polarised): from 9 s (12 atoms, 320 k-points, light settings) to 91 s (24 atoms, 160 k-points, light settings) on 16 vCPUs, summing to 6.9 min.", "r²SCAN single point with band energies (12 atoms, 576 k-points, bands at 249 k-points, spin-polarised): 4 s on one H100 GPU.", "Together these used 7.0 vCPU-hours and 4 s of an H100."]}}